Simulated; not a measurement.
{"property": "XPS core-level shifts at a defect", "host": "germanium", "formula": "Ge", "space_group": "Fd-3m", "defect": "Ga on a site of Ge next to an interstitial F", "symbol": "Ga_Ge–F_i(0)", "charge": 0, "series": ["Core-level shifts of F in germanium", "Core-level shifts of Ga in germanium", "Core-level shifts of the host's atoms around a guest on a site of Ge next to an interstitial F in germanium"], "method": "Every value is calculated by DFT, and not measured, in the plane-wave PAW program VASP 6.6.1. The cell has 216 sites, on the measured lattice (at 298 K, doi:10.1107/S0021889875010965), with one mean-value k-point, a cutoff of 410 eV, a finer grid for the density than usual and the PAW files F, Ga_d_GW and Ge_GW. The Ge that gets a hole has Ge_d_GW instead, whose d shell is in the valence, both with the hole and without, but not in the relaxation or the table of atoms. The start is the lowest state of this charge in an earlier search of many sites, shapes and spins, in r²SCAN and HSE06. Its relaxation is in the meta-GGA r²SCAN, as a closed shell. That state's bonds, charges and core levels are used to choose at most three atoms, within 5.5 Å of the defect. On that structure, r²SCAN, the screened hybrid HSE06 and the GGA PBEsol give each one's binding energy as the difference of two total energies (ΔSCF), without and with a whole core hole. Its electron leaves the cell, the valence electrons relax, and the atoms and the other core electrons are held. The hole has no spin, and there is no spin–orbit coupling. Such an energy holds a constant of the PAW file, so only its shift is given, from a reference in the same supercell. Our own code aligns each cell with the perfect one by its far atoms' core levels, and takes out the potential of a charged defect's images, as Kumagai and Oba's point charges (Phys. Rev. B 89, 195205) in the crystal's calculated static permittivity. Bader charges are from critic2, with the smooth valence density summed in the whole density's basins, so they can differ from all-electron ones. The warm-ups start from neutral atoms' density, which in a charged cell draws a harmless warning from VASP's mixer (BRMIX).", "definitions": "A positive shift is to a higher binding energy. It's that between two peaks of one sample, with one Fermi level, in the limit of few defects. A defect that moves the Fermi level also moves all the peaks together, which isn't counted. A charged defect's own potential is counted, with no screening by free carriers or by a nearby defect of the other sign. The initial-state part is from the Kohn–Sham core level in the ground state, and the screening part is the rest, which is negative where the electrons screen the hole better than at the reference. The final state is the one that an SCF with a closed shell reached, and there are no satellites, widths or intensities. Few atoms lie beside a dilute defect, so a shift doesn't show that its peak could be seen. A small v is a vacancy.", "lab_check": "This method missed its lab check, whose mark was a mean miss of 25%. On 36 shifts of a host's atom with one or two known bonds changed, r²SCAN's mean miss was 0.63 eV, or 56% of the measured shifts' mean size (59% in HSE06 and 52% in PBEsol). Of the 34 that were measured at 0.3 eV or more, it gave 33 the right sign and 1 almost no shift, but it gave the smaller shift of Si–H in silicon the wrong sign. All are lines of O, C, Si, Ge or As, so no metal's line was checked, and none was measured at a lone defect in a bulk crystal. They are of the same bond at a surface, at an interface or in a film, where its strain, screening and charge differ. Our shift was too large in 13 of the 14 where our defect was charged (mostly O–H), and too small in 15 of the 22 where it was neutral. On 6 shifts between two forms of a guest, mostly in heavily doped or implanted samples, r²SCAN's mean miss was 2.55 eV (89%), with every sign right. Most of that miss is from two shifts in SiO₂ between forms of opposite charge, which it made about 2.5 times too large.", "known_error": "In our tests in r²SCAN, a cell about twice as large moved 35 shifts at 16 charged defects by a mean 0.02 eV (1.5% of their mean size) and at most 0.08, and 12 shifts at 6 neutral ones by a mean 0.04 eV (6%) and at most 0.15, at a deep defect in silicon. A cutoff of 600 eV with harder PAW files for the light elements moved 20 shifts by a mean 0.01 eV (0.7%). Like atoms' core levels in the perfect cells differ by up to 0.04 eV, and mostly by under 0.01, so a shift of under 0.1 eV means little. Searching 61 defects again, with three times the random moves, found a lower state at 7 of their 183 stable charges (4%).", "notes": ["With one k-point, atoms that should be alike beside a deep defect in silicon can differ in their places and shifts, and the most shifted of them is the one given. This host's narrow gap probably gives it the same error."], "lines": [{"line": "F 1s", "atom": "F1", "which": "the defect's own F", "neighbours_in_r²SCAN": "1 Ge at 1.86 Å and 1 Ga at 1.93 Å", "Bader_charge_in_r²SCAN_e": -0.78, "against": "the line of F_i(-1) in the same crystal", "shift_eV": {"r²SCAN": 3.3, "HSE06": 3.39, "PBEsol": 3.04}, "agreement_between_methods": "The three methods agree on the sign. They span 0.35 eV, or 11% of their mean size.", "parts_in_r²SCAN_eV": {"initial_state": 2.78, "screening": 0.52}, "alignment_and_images_included_in_r²SCAN_eV": 0.15, "reference_sites_in_r²SCAN": [{"neighbours": "10 Ge at 2.37 to 2.86 Å", "Bader_charge_e": -0.85}]}, {"line": "Ga 2p", "atom": "Ga2", "which": "the defect's own Ga", "neighbours_in_r²SCAN": "1 F at 1.93 Å and 3 Ge at 2.39 to 2.40 Å", "Bader_charge_in_r²SCAN_e": 0.63, "against": "the line of Ga_Ge(-1) in the same crystal", "shift_eV": {"r²SCAN": 0.71, "HSE06": 0.71, "PBEsol": 0.61}, "agreement_between_methods": "The three methods agree on the sign. They span 0.10 eV, or 15% of their mean size.", "parts_in_r²SCAN_eV": {"initial_state": 0.44, "screening": 0.27}, "alignment_and_images_included_in_r²SCAN_eV": 0.16, "reference_sites_in_r²SCAN": [{"neighbours": "4 Ge at 2.42 to 2.43 Å", "Bader_charge_e": 0.34}]}, {"line": "Ge 2p", "atom": "Ge3", "which": "the Ge whose bonds the defect changes most, or one of several such, which is on or near a site of its own, 1.9 Å from the nearest part of the defect", "neighbours_in_r²SCAN": "1 F at 1.86 Å and 3 Ge at 2.42 to 2.43 Å", "Bader_charge_in_r²SCAN_e": 0.44, "against": "the line of Ge in the perfect crystal", "shift_eV": {"r²SCAN": 0.73, "HSE06": 0.77, "PBEsol": 0.6}, "agreement_between_methods": "The three methods agree on the sign. They span 0.17 eV, or 24% of their mean size.", "parts_in_r²SCAN_eV": {"initial_state": 0.53, "screening": 0.2}, "alignment_and_images_included_in_r²SCAN_eV": 0.01, "reference_sites_in_r²SCAN": [{"neighbours": "4 Ge at 2.45 Å", "Bader_charge_e": 0.0}]}], "structure_in_r²SCAN": {"shape": "One F lies between the sites, with 1 Ge at 1.86 Å and 1 Ga at 1.93 Å. One Ga lies 0.58 Å from a 4-fold site of Ge, with 1 F at 1.93 Å and 3 Ge at 2.39 to 2.40 Å. Those two atoms are 1.93 Å apart.", "largest_force_eV_per_Å": 0.03, "triplet_above_the_closed_shell_at_this_structure_and_k_point_eV": 0.72, "nearest_and_most_shifted_atoms": {"columns": "atom, x, y and z (Å from the defect's middle), Bader charge (e), and initial-state shift (eV; F 1s, Ga 2p and Ge 2p) from its own site in the perfect crystal, or for one of the defect's own atoms from its reference. The initial-state shifts of Ge are rough here, with the d shell frozen, which has moved them by up to 0.6 eV, or more than their size", "rows": ["F1 -0.737 -0.435 -0.448 -0.78 +2.78", "Ga2 0.737 0.435 0.448 +0.63 +0.44", "Ge3 -1.397 -1.674 -1.670 +0.44 +0.53", "Ge4 1.887 -1.335 1.562 -0.12 -0.39", "Ge5 1.887 1.564 -1.321 -0.12 -0.39", "Ge6 -0.965 1.635 1.637 -0.09 -0.46", "Ge7 -2.547 0.091 -2.869 +0.00 -0.01", "Ge8 -2.547 -2.875 0.096 -0.01 -0.02", "Ge9 0.445 -2.784 -2.781 -0.02 +0.07", "Ge10 3.272 0.094 2.972 -0.01 -0.07", "Ge11 3.278 2.971 0.098 +0.00 -0.08", "Ge12 0.418 3.027 3.035 -0.01 -0.16", "Ge13 -3.819 1.494 -1.301 +0.01 +0.09", "Ge14 -3.819 -1.307 1.498 +0.01 +0.09", "Ge15 -2.392 2.914 0.123 +0.01 +0.00", "Ge16 -2.392 0.117 2.918 +0.01 -0.01"]}, "references": {"F_i(-1)": "One F lies between the sites, with 10 Ge at 2.37 to 2.86 Å.", "Ga_Ge(-1)": "One Ga lies on a 4-fold site of Ge, with 4 Ge at 2.42 to 2.43 Å."}, "primitive_cell_Å": ["0.0000 2.8289 -2.8289", "-2.8285 -2.8288 0.0000", "0.0000 2.8289 2.8289"], "supercell_matrix": [[3, 6, 3], [3, 0, 3], [3, 0, -3]], "nearest_image_Å": 17}, "run_times": ["r²SCAN relaxation in VASP, with core levels and a triplet's single point, 3 runs (216 to 217 atoms): 1,368 to 4,713 s each on 16 vCPUs (AMD EPYC, Intel Xeon).", "r²SCAN relaxation of the perfect cell in VASP, with core levels (216 atoms): 403 s on 16 vCPUs (AMD EPYC).", "r²SCAN single point in VASP, and its Bader charges in critic2, 4 runs (216 to 217 atoms): 739 to 1,285 s each on 16 vCPUs (AMD EPYC).", "r²SCAN single points without a core hole and with each, in VASP, from a semilocal warm-up, 5 runs (216 to 217 atoms): 1,043 to 1,684 s each on 16 vCPUs (AMD EPYC).", "HSE06 single point without a core hole, in VASP, from a semilocal warm-up, 6 runs (216 to 217 atoms): 1,335 to 3,503 s each on 16 vCPUs (AMD EPYC, Intel Xeon).", "HSE06 single point with a core hole, in VASP, from a semilocal warm-up, 6 runs (216 to 217 atoms): 1,688 to 3,304 s each on 16 vCPUs (AMD EPYC, Intel Xeon).", "PBEsol single points without a core hole and with each, in VASP, from a semilocal warm-up, 5 runs (216 to 217 atoms): 379 to 1,093 s each on 16 vCPUs (AMD EPYC).", "PBEsol single point without a core hole, in VASP, from a semilocal warm-up (216 atoms): 180 s on 16 vCPUs (AMD EPYC)."]}